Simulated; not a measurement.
{"formula": "LiAgBi2S4", "space_group": "P2/m", "property": "point defect", "of": {"defect": "Bi vacancy", "site": ["Bi", "1e", 0.5, 0.5, 0]}, "method": {"name": "r²SCAN supercell at one k-point, searched from several starting structures in PBEsol, corrected for its size, and set against HSE06's band edges", "program": "VASP 6.6.1, with our DFT code for the band edges and the permittivity, and pydefect 0.10.1 for the correction"}, "notes": ["At a charge of −1 or above, the vacancy's holes can bond the anions around it in many ways. So further starting structures brought those anions together, or moved one towards the empty site. The most promising new structures, if any, were also relaxed in r²SCAN, and count where it finds them clearly lower. A still lower one isn't ruled out.", "Only the nearest neighbours are listed, so longer bonds may be left out.", "The remaining notes are on the crystal's structure and ground state.", "r²SCAN puts Cu's and Ag's filled d levels too high, so such a compound's gap is typically 0.6 to 1.1 eV too narrow, and can close.", "With spin–orbit coupling a gap in r²SCAN is usually too narrow, so it needn't be nearer the real one than the gap without."], "values": {"host_band_gap_eV": 1.19, "stable_charges": [0, -1, -2, -3], "transition_levels": [{"charges": "0/-1", "above_valence_band_eV": 0.0, "below_conduction_band_eV": 1.19, "kind": "shallow acceptor"}, {"charges": "-1/-2", "above_valence_band_eV": 0.0, "below_conduction_band_eV": 1.18, "kind": "shallow acceptor"}, {"charges": "-2/-3", "above_valence_band_eV": 0.01, "below_conduction_band_eV": 1.18, "kind": "shallow acceptor"}], "formation_energy_with_fermi_level_at_valence_band_top_eV": {"+1": 1.6, "0": 1.33, "-1": 1.33, "-2": 1.33, "-3": 1.34}, "formation_energy_with_fermi_level_in_mid_gap_eV": -0.44, "growth_for_these_energies": {"favours_the_defect": "most", "chemical_potentials_from_elements_at_0_K_eV": {"Bi": -1.05}, "in_equilibrium_with": ["the phases into which the crystal would decompose, in its place", "solid Ag₂S from the Materials Project", "solid LiBiS₂ from the Materials Project", "solid LiBi₃S₅ from OQMD", "solid AgS₂ (structure by analogy)"]}, "opposite_growth": {"chemical_potentials_from_elements_at_0_K_eV": {"Bi": -0.54}, "in_equilibrium_with": ["the phases into which the crystal would decompose, in its place", "elemental Ag", "solid Ag₂S from the Materials Project", "solid LiBiS₂ from the Materials Project", "solid LiBi₃S₅ from OQMD"], "adds_to_formation_energy_eV": 0.51}}, "structure": {"cell": {"a": 6.781, "b": 3.995, "c": 6.927, "beta": 110.18}, "sites": [["Li", "1a", 0, 0, 0], ["Ag", "1f", 0, 0.5, 0.5], ["Bi", "1e", 0.5, 0.5, 0], ["Bi", "1g", 0.5, 0, 0.5], ["S", "2m", 0.2418, 0, 0.7474], ["S", "2n", 0.2421, 0.5, 0.2447]], "relaxed_in": "r²SCAN", "starting_structure": "a calculated one from the Alexandria database"}, "ground_state": {"method": "r²SCAN", "program": "our DFT code", "energy_above_hull_meV_per_atom": 8, "magnetic_order": "none"}, "notes_on_the_results": {"notes": ["Charges from +1 to −3 were calculated, in a supercell of 48 atoms whose images lie 10.5 Å apart. There, at one mean-value k-point, away from Γ, VASP relaxed 28 defect structures with PBEsol, and then, with r²SCAN, the best at each charge that the defect held. A relaxation stops, often at its first step in the second functional, once it is predicted to gain under 4 meV more in the first or 8 meV in the second, and that gain is counted. One that runs out of steps may have up to 50 meV left. The size correction (after Kumagai and Oba) uses a static permittivity of 44 to over 200 by axis. Of two sites it is on the one that is lowest at a charge of −3, by 0.24 eV in PBEsol. Its other charges were started only there, and on another site its levels may differ.", "Aligned by the mean electrostatic potential, HSE06's valence-band top lies 0.34 eV below r²SCAN's, and its conduction-band bottom 0.01 eV above r²SCAN's, whose gap is 0.84 eV with the supercell's settings. These values leave out spin–orbit coupling, which narrows the ground state's gap by 0.45 eV. Unless it is said below, a deep level stays put while those edges move, so its depth changes by that edge's shift.", "The level (0/−1) is shallow: no deeper state of its hole was found by a search that began in PBEsol, and a hydrogen-like model with a calculated band mass of 0.34 free-electron masses binds it by under 0.01 eV. The level (−1/−2) is shallow: no deeper state of its hole was found by a search that began in PBEsol, and a hydrogen-like model with a calculated band mass of 0.34 free-electron masses binds it by under 0.01 eV. The level (−2/−3) is shallow: no deeper state of its hole was found by a search that began in PBEsol, and a hydrogen-like model with a calculated band mass of 0.34 free-electron masses binds it by under 0.01 eV. No positive state was found to be stable in the gap (though the crossing (+1/−3) lies only 0.06 eV inside the valence band).", "At a charge of −3, its 6 nearest S (at first 2.83 Å away) move about 0.1 Å outwards.", "At a charge of +1 it or the atoms near it can rearrange, but the best such structure that was found misses being stable by 0.27 eV where it comes nearest: one S atom nearby moves 2.5 Å, into the empty site, and then has 2 S at 2.10 Å.", "These energies put the crystal 8 meV per atom above its competing phases of other formulas, which is within the functional's error, so it is taken as level with them, which narrows the chemical potentials' range or fixes them.", "With the Fermi level less than 0.74 eV below the conduction-band bottom its energy is below zero, so it would form until it had pushed the Fermi level back."], "on_the_method": {"known_error": "This sort of defect wasn't checked systematically, but donors' levels deeper than 0.1 eV were 0.4 eV from measured ones on average, and anion vacancies' 0.6 eV; formation energies were 0.5 eV off for Schottky and Frenkel pairs, nearly all in halides, and a like calculation of neutral oxygen vacancies was 0.8 eV off."}}, "run_times": {"this_property": ["Our DFT code, r²SCAN single point (8 atoms, 54 k-points): 11 s on 4 vCPUs (Intel Xeon).", "Our DFT code, HSE06 single point with band energies (8 atoms, 96 k-points, bands at 6 k-points): 1.7 min on 16 vCPUs (Intel Xeon).", "Our DFT code, HSE06 single point (8 atoms, 96 k-points): 89 s on 16 vCPUs (Intel Xeon).", "Our DFT code, r²SCAN single point with band energies (8 atoms, 120 k-points, bands at 4 k-points): 15 s on 4 vCPUs (Intel Xeon).", "Our DFT code, r²SCAN DFPT Γ-point phonons, permittivity and Born charges with their ground state (8 atoms, 96 k-points, 225-point k-mesh for the density and further k-points of its own for the field's response): 1.7 min on 16 vCPUs (Intel Xeon).", "Our DFT code, r²SCAN DFPT Γ-point phonons with their ground state (8 atoms, 336 k-points): 94 s on 16 vCPUs (Intel Xeon).", "pydefect, finite-size charge corrections, 30 runs: 2 to 4 s each on 4 vCPUs (AMD EPYC), summing to 79 s.", "Its runs, timed or not, include those on the perfect crystal, and any on an element, but not those behind its hull of competing phases."]}}